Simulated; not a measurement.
{"formula": "LiEu2(CN2)I3", "space_group": "Fd-3m", "property": "relaxed structure and formation energy", "method": {"name": "r²SCAN", "program": "our DFT code", "known_error": "On oxides and halides in our tests, it missed measured formation enthalpies by 0.07 eV per atom and volumes by 1% on average. Its competing phases and elements may have used any of our builds. Put on one zero, their energies agreed within 0.13 meV per atom in nine of ten, but about one magnetic run in fifty ended in another state."}, "notes": ["A learned potential took the relaxation's first steps, and DFT finished it. No distortion of lower symmetry was looked for, except any that an order of spins or orbitals brings, so the crystal may be unstable against one.", "The values with spin–orbit coupling rest on a further run, with no atom moved and the spins started along c. All the others leave it out. In our tests on six compounds, our DFT code and VASP differed by 0.01 eV per atom on average in the coupling's effect on the formation energy.", "The hull is built from a list of measured and predicted phases of these elements, in the same method. Most of those were relaxed by a learned potential and then loosely by DFT, which in a few left the potential's cell as it was.", "Our list of phases has no other structure of this formula, so none was compared.", "r²SCAN can make the volume of a compound of divalent Eu 5% too small.", "With spin–orbit coupling a gap in r²SCAN is usually too narrow, so it needn't be nearer the real one than the gap without.", "r²SCAN can choose the wrong magnetic order, or give one to a crystal that really has none."], "caution": "Some of these results are doubtful; see the notes after them.", "values": {"formation_energy_eV_per_atom": -1.383, "energy_above_hull_meV_per_atom": 0, "cohesive_energy_eV_per_atom": 4.37, "band_gap_eV": 1.24, "gap_is_direct": false, "least_direct_gap_eV": 1.27, "density_g_per_cm3": 5.54, "volume_Å3_per_atom": 24.36, "magnetic_order": "ferromagnetic", "kind_of_order_is_decided_in_this_method": true, "net_moment_μB_per_formula_unit": 14.0, "formation_energy_with_spin_orbit_eV_per_atom": -1.37, "band_gap_with_spin_orbit_eV": 0.96, "dimensions_of_bonding": 3, "is_polar": false, "nearest_neighbours_Å": {"C–N": 1.23, "Eu–N": 2.6, "Li–I": 2.92}, "neighbours": {"Li": "6 I at 2.92 Å [LiI₆ octahedron, angles 85 to 95°]", "Eu": "3 N at 2.60 Å and 6 I (3 at 3.45 and 3 at 3.73 Å)", "C": "2 N at 1.23 Å (180° apart)", "N": "1 C at 1.23 Å and 3 Eu at 2.60 Å", "I": "2 Li at 2.92 Å (134° apart) and 4 Eu (2 at 3.45 and 2 at 3.73 Å)"}, "shortest_distances_of_other_pairs_Å": {"Eu–C": 3.37, "Eu–Eu": 3.95}, "lowest_mixture_of_other_formulas": [{"formula": "LiEu4(CN2)3I3", "space_group": "P6_3/mmc", "share_of_atoms": 0.63, "formation_energy_eV_per_atom": -1.179, "structure_is_from": "the Materials Project"}, {"formula": "EuI2", "space_group": "P-3m1", "share_of_atoms": 0.222, "formation_energy_eV_per_atom": -1.87, "structure_is_by_analogy": true}, {"formula": "LiI", "space_group": "P6_3mc", "share_of_atoms": 0.148, "formation_energy_eV_per_atom": -1.39, "structure_is_from": "the Materials Project"}], "energy_above_that_mixture_meV_per_atom": -19}, "measured": ["Measured at an unlisted temperature: a = 15.143 Å (Liao et al., Inorganic Chemistry, 2004; COD 4311610). The relaxed volume is 1.0% larger. In the measured cell, the relaxed fractional coordinates put every atom within 0.03 Å of its measured place.", "Measured: volume 24.11 Å³/atom (293 K, diffraction)."], "structure": {"origin_choice": 2, "cell": {"a": 15.193}, "sites": [["Li", "16c", 0, 0, 0], ["Eu", "32e", 0.283, 0.283, 0.283], ["C", "16d", 0.5, 0.5, 0.5], ["N", "32e", 0.4532, 0.4532, 0.4532], ["I", "48f", 0.3246, 0.125, 0.125]], "relaxed_in": "r²SCAN", "before_relaxation": {"source": "a measured one from the Crystallography Open Database", "space_group": "Fd-3m", "origin_choice": 2, "cell": {"a": 15.143}, "sites": [["Li", "16c", 0, 0, 0], ["Eu", "32e", 0.282, 0.282, 0.282], ["C", "16d", 0.5, 0.5, 0.5], ["N", "32e", 0.4538, 0.4538, 0.4538], ["I", "48f", 0.325, 0.125, 0.125]]}}, "notes_on_the_results": {"notes": ["Through its 6 I, Li shares faces with 6 Eu, and corners with 6 Li (Li–I–Li 134°) and 6 Eu. Through its 3 N and 6 I, Eu shares faces with 3 Li and 3 Eu, edges with 6 Eu, and corners with 3 Li and 3 Eu. That count leaves out C.", "The formation energy is relative to bcc Li, distorted bcc Eu (antiferromagnetic in r²SCAN), graphite, N₂ molecules and solid I₂.", "The competing phase LiI in space group P6_3mc has its ions in tetrahedra, and isn't the usual form, which is rock salt.", "The relaxed crystal is itself among the listed phases, one from the Materials Project, and the Materials Project or the COD lists a sample in its space group.", "The band gap is indirect, from L to Γ. Both edges of the gap belong to the majority spin. The least direct gap within one spin lies at Γ. r²SCAN puts europium's filled 4f states too high, so the real gap may be much wider than r²SCAN's.", "Its band edges weren't searched for again with spin–orbit coupling, so its gap with that may be too wide."]}, "run_times": {"relaxation_and_ground_state": ["The learned potential PET-OMat, first guess at the structure, which DFT may not use (36 atoms): 9 s on 4 vCPUs (AMD EPYC).", "Our DFT code, r²SCAN single point, 3 runs (36 atoms, 16 k-points, spin-polarised): from 21 s to 37 s (light settings) on 4 vCPUs (AMD EPYC), summing to 89 s.", "Our DFT code, r²SCAN single point, 20 runs (spin-polarised): from 14 s (36 atoms, 16 k-points, light settings) to 2.4 min (72 atoms, 32 k-points) on 16 vCPUs (AMD EPYC), summing to 12 min.", "Our DFT code, r²SCAN relaxation (36 atoms, 16 k-points, spin-polarised, 5 steps): 21 s on 16 vCPUs (AMD EPYC).", "Our DFT code, r²SCAN single point with band energies, 3 runs (36 atoms, spin-polarised): from 32 s (4×4×4 k-mesh, bands at 5 k-points) to 37 s (4×4×4 k-mesh, bands at 8 k-points) on 16 vCPUs (AMD EPYC), summing to 1.7 min.", "Our DFT code, r²SCAN+SOC single point with band energies (36 atoms, 2×2×2 k-mesh, bands at 6 k-points): 67 s on 16 vCPUs (AMD EPYC).", "Together these used 4.1 vCPU-hours."]}}